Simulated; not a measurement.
{"formula": "PbUO4", "space_group": "Pbcm", "property": "electronic permittivity and Born charges", "method": {"name": "HSE06 perturbation theory, with the ions held, on the structure from r²SCAN", "program": "dft", "known_error": "In our tests of HSE06 on 19 crystals without moments, the electronic permittivity was typically 2% from the measured one, and at worst 35% too low, but no tested crystal had Pa or a heavier actinide."}, "notes": ["The indices and the reflectance, at normal incidence, hold well below the gap and above the vibrations, and the polarisability is by Clausius and Mossotti's relation. A single permittivity is a mean over directions, and the single index and the reflectance follow from the mean electronic permittivity. The principal indices are listed lowest first, and the birefringence is their spread.", "Tensors have x along a and y in the plane of a and b, and a Born tensor is that of the atom at its site's listed position, with a row for each direction of the field. An element's sites are numbered in the structure's order.", "The structure's stability wasn't tested in HSE06.", "The values leave out spin–orbit coupling.", "The remaining notes are on the crystal's structure and ground state.", "Where empty 5f levels set the gap, that in r²SCAN can be far narrower than a hybrid functional's, and we haven't tested it against measurement.", "With spin–orbit coupling a gap in r²SCAN is usually too narrow, so it needn't be nearer the real one than the gap without."], "values": {"electronic_permittivity": 4.94, "refractive_index": 2.22, "principal_refractive_indices": [2.19, 2.237, 2.244], "birefringence": 0.053, "reflectance_below_the_gap": 0.144, "electronic_polarisability_Å3_per_formula_unit": 12.5, "electronic_permittivity_tensor": [[5.0, 0, 0], [0, 5.03, 0], [0, 0, 4.8]], "born_charges_e": [{"site": "Pb", "mean": 3.61, "tensor": [[4.15, -0.66, 0], [-0.04, 3.41, 0], [0, 0, 3.27]]}, {"site": "U", "mean": 6.55, "tensor": [[6.34, -0.09, -0.25], [-0.13, 6.92, 0.14], [-0.39, -0.13, 6.38]]}, {"site": "O1", "mean": -2.82, "tensor": [[-2.07, 0, 0], [0, -4.98, 0.06], [0, 0.08, -1.4]]}, {"site": "O2", "mean": -2.74, "tensor": [[-2.16, -0.52, 0], [-0.72, -1.46, 0], [0, 0, -4.59]]}, {"site": "O3", "mean": -2.3, "tensor": [[-3.13, -0.98, -1.2], [-1.12, -1.95, -0.45], [-1.28, -0.63, -1.82]]}]}, "structure": {"cell": {"a": 5.586, "b": 7.98, "c": 8.248}, "sites": [["Pb", "4d", 0.4947, 0.2049, 0.25], ["U", "4a", 0, 0, 0], ["O", "4c", 0.8425, 0.25, 0], ["O", "4d", 0.1357, 0.0395, 0.25], ["O", "8e", 0.2963, 0.0863, 0.5782]], "relaxed_in": "r²SCAN", "starting_structure": "a calculated one from the Materials Project"}, "ground_state": {"method": "r²SCAN", "program": "dft", "energy_above_hull_meV_per_atom": 0, "magnetic_order": "none"}, "run_times": {"this_property": ["HSE06 single point (24 atoms, 16 k-points): 1.7 min on 16 vCPUs (AMD EPYC).", "HSE06 DFPT permittivity and Born charges with their ground state (24 atoms, 16 k-points): 8.2 min on 32 vCPUs (AMD EPYC).", "Together these used 4.8 vCPU-hours."]}}